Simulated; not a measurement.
{"formula": "MgGeO3", "space_group": "Cmcm", "property": "point defect", "of": {"defect": "Ge vacancy"}, "method": {"name": "r²SCAN supercell at one k-point, searched from several starting structures in PBEsol, corrected for its size, and set against HSE06's band edges", "program": "VASP 6.6.1, with our DFT code for the band edges and the permittivity, and pydefect 0.10.1 for the correction", "known_error": "This sort of defect wasn't checked systematically, but donors' levels deeper than 0.1 eV were 0.4 eV from measured ones on average, and anion vacancies' 0.6 eV, and localised holes were up to 0.8 eV too deep; formation energies were 0.5 eV off for Schottky and Frenkel pairs, nearly all in halides, and a like calculation of neutral oxygen vacancies was 0.8 eV off."}, "notes": ["Charges from +4 to −4 were calculated, in a supercell of 120 atoms whose images lie 10.9 Å apart. There, at one mean-value k-point, away from Γ, VASP relaxed 74 defect structures with PBEsol, and then, with r²SCAN, the best at each charge that the defect held. A relaxation stops, often at its first step in the second functional, once it is predicted to gain under 4 meV more in the first or 8 meV in the second, and that gain is counted. One that runs out of steps may have up to 50 meV left. The size correction (after Kumagai and Oba) uses a static permittivity of 11 to 36 by axis.", "At a charge of −2 or above, the vacancy's holes can bond the anions around it in many ways. So further starting structures brought those anions together, or moved one towards the empty site. The most promising new structures, if any, were also relaxed in r²SCAN, and count where it finds them clearly lower. A still lower one isn't ruled out.", "The remaining notes are on the crystal's structure and ground state.", "The gap in r²SCAN is typically 20 to 30% too narrow, by our tests."], "caution": "Some of these results are doubtful; see the notes after them.", "structure": {"cell": {"a": 2.809, "b": 9.342, "c": 6.931}, "sites": [["Mg", "4c", 0, 0.26, 0.25], ["Ge", "4a", 0, 0, 0], ["O", "4c", 0, 0.9169, 0.25], ["O", "8f", 0, 0.3691, 0.5599]], "relaxed_in": "r²SCAN", "starting_structure": "a calculated one from the Materials Project"}, "values": {"host_band_gap_eV": 4.73, "stable_charges": [0, -3, -4], "further_charges_may_be_stable": true, "transition_levels": [{"charges": "0/-3", "above_valence_band_eV": null, "below_conduction_band_eV": null}, {"charges": "-3/-4", "above_valence_band_eV": 2.48, "below_conduction_band_eV": 2.25, "kind": "hole localised at the defect"}], "formation_energy_with_fermi_level_at_valence_band_top_eV": {"0": 6.39, "-1": 8.34, "-2": 10.37, "-3": 11.39, "-4": 13.87}, "formation_energy_with_fermi_level_in_mid_gap_eV": 4.3, "growth_for_these_energies": {"favours_the_defect": "most", "chemical_potentials_from_elements_at_0_K_eV": {"Ge": -3.25}, "in_equilibrium_with": ["the phases into which the crystal would decompose, in its place", "O₂ gas at 1000 K and 1 bar", "solid GeO₂ from the Materials Project"]}, "opposite_growth": {"chemical_potentials_from_elements_at_0_K_eV": {"Ge": 0.0}, "in_equilibrium_with": ["the phases into which the crystal would decompose, in its place", "elemental Ge"], "adds_to_formation_energy_eV": 3.25}, "unpaired_electrons": {"0": 0, "-3": 1, "-4": 0}, "capture_of_a_carrier": {"charge_before": -3, "captures": "electron", "zero_phonon_line_eV": 2.25, "relaxation_energy_eV": 1.43, "mean_phonon_energy_meV": 64, "huang_rhys_factor": 22.3, "classical_barrier_to_nonradiative_capture_eV": 0.12, "emission_peak_if_radiative_eV": 0.82, "emission_width_at_300_K_eV": 0.77}}, "ground_state": {"method": "r²SCAN", "program": "our DFT code", "energy_above_hull_meV_per_atom": 140, "magnetic_order": "none"}, "notes_on_the_results": {"notes": ["Aligned by the mean electrostatic potential, HSE06's valence-band top lies 0.85 eV below r²SCAN's, and its conduction-band bottom 0.23 eV above r²SCAN's, whose gap is 3.65 eV with the supercell's settings. Unless it is said below, a deep level stays put while those edges move, so its depth changes by that edge's shift.", "The level (0/−3) isn't settled, since if the localised hole comes out too deep, it comes out too near the valence band. The crossing (0/−4) doesn't depend on that, and lies 1.87 eV above the valence-band top. At the level (−3/−4) the hole is localised on a single O (one with 1 Ge and 2 Mg neighbours). Its energy is taken from the orbital that it empties, in the distorted cell with that orbital filled, since r²SCAN would spread it out, and moves with the valence-band top from r²SCAN to HSE06.", "At a charge of −4, its 6 nearest O (at first 1.91 Å away) move about 0.2 Å outwards. At a charge of 0, one O atom nearby moves 1.7 Å, into the empty site, and then has 2 O at 1.47 Å. At a charge of +2, one O atom nearby moves 1.5 Å towards the site, and then has 2 O at 1.38 to 1.61 Å, while one other O atom moves 1.1 Å towards the site, and 4 atoms have between them formed 2 O–O bonds of 1.38 to 1.42 Å. At a charge of −3 the defect has the localised hole. 72% of its orbital is on one O, with 15% on another O nearby. The first O's bond to Ge, of 1.77 Å, lengthens by 0.11 Å, and its 2 bonds to Mg, of 1.93 Å, lengthen by between 0.04 and 0.07 Å.", "At a charge of −2 it or the atoms near it can rearrange, but the best such structure that was found misses being stable by 0.64 eV where it comes nearest: its 6 nearest O (at first 1.91 Å away) move by up to 0.3 Å outwards and 0.3 Å inwards, and two O have formed a bond of 1.52 Å.", "These energies put the crystal 132 meV per atom above its competing phases of other formulas, so it is taken as level with them, which narrows the chemical potentials' range or fixes them.", "At a charge of −3 the defect can capture an electron from the conduction-band bottom, which frees 2.25 eV. The atoms then move, by 2.3 amu^½ Å in mass-weighted distance, and give 1.43 eV to phonons, so the emission peaks at 0.82 eV. Of that relaxation, 0.41 eV is the correction for the cell's size, mostly for the ions' polarisation beyond it. The motion and its forces are only those within the cell. By the forces that set off that motion, the phonons' mean energy is 64 meV, and so the Huang–Rhys factor is 22. That makes the band 0.71 eV wide at half its height in the cold, and 0.77 eV at 300 K. The two states' parabolas cross 0.12 eV up, which is the classical barrier to capture without light. Any error in HSE06's gap passes into these energies. Stiff modes rule the phonons' mean energy, so the Huang–Rhys factor is a lower bound. In our tests in GaN, this method's emission peaks were 0.15 to 0.9 eV too low.", "These further numbers aren't settled. States at a charge of +3 and +1 aren't counted, since this method can't put a further, loosely held hole on the same footing as the trapped first one. If they are counted, then by r²SCAN's own states, at +4, +3, +2, +1, 0, −1, −2, −3 and −4, without the trapped one, (+3/+1) lies 0.80 eV above the valence-band top, and (+1/0) lies 1.28 eV above the valence-band top.", "At a charge of +2, but for the move of the valence-band top to HSE06's, holes are bound hardly more deeply than in the perfect crystal, if at all, and may lie on the host. So that charge isn't counted. The charge +1 came out stable among r²SCAN's own states, so the level that skips it may be false. By this method a hole also traps itself in the perfect crystal, by 0.98 eV, so no more than the rest of its depth binds it to the defect. Whether a charge more positive than 0 is stable isn't known, since that turns on an energy that this method can't give.", "These numbers aren't settled, and are only for information. With the Fermi level at the valence-band top, the formation energy came out at 4.65 eV at a charge of +2. Counted from the valence-band top, the runs put the level (+2/0) at 0.87 eV and the level (0/−3) at 1.67 eV.", "O₂ is taken as no richer than at 1000 K and 1 bar, and all else is at 0 K. With the Fermi level less than 1.26 eV below the conduction-band bottom its energy is below zero, so it would form until it had pushed the Fermi level back. No growth is in equilibrium with so unstable a crystal. Its own atoms' chemical potentials are on average 0.13 eV higher than those that are used, and one element's may be many times that, which would shift the formation energies, but not the levels.", "The size correction reaches 2.4 eV, so the energy at a charge of −4 is less sure. Only the nearest neighbours are listed, so longer bonds may be left out. HSE06 often makes so wide a gap too narrow, by a few tenths of an eV or, in the widest, by over 2 eV, so levels may lie further from one edge or both than is given, and one just inside the true gap may be missed. The edges' error also passes into the formation energies of charged states, and of those with a shallow or localised carrier.", "The remaining notes are on the crystal's structure and ground state.", "The crystal lies 140 meV per atom above another structure of this formula, a measured one (COD 9000963) in space group C2/c."]}, "run_times": {"this_property": ["Our DFT code, r²SCAN single point (10 atoms, 120 k-points): 8 s on 4 vCPUs (AMD EPYC).", "Our DFT code, HSE06 single point with band energies (10 atoms, 81 k-points, bands at 4 k-points): 24 s on 16 vCPUs (AMD EPYC).", "Our DFT code, r²SCAN single point with band energies (10 atoms, 300 k-points, bands at 4 k-points): 18 s on 4 vCPUs (AMD EPYC).", "Our DFT code, r²SCAN DFPT Γ-point phonons, permittivity and Born charges with their ground state (10 atoms, 120 k-points, further k-points of its own for the field's response): 12 s on 16 vCPUs (AMD EPYC).", "pydefect, finite-size charge corrections, 80 runs: 2 to 6 s each on 4 vCPUs (AMD EPYC), summing to 3.9 min.", "Its runs, timed or not, include those on the perfect crystal, and any on an element, but not those behind its hull of competing phases."]}}